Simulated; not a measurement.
{"formula": "ZnAu2O4", "space_group": "I4_1/amd", "property": "Mössbauer parameters", "of": {"nucleus": "197Au"}, "method": {"name": "r²SCAN", "program": "dft", "known_error": "Those of linear gold(I) were 11 to 38% too small, and those of square-planar gold(III) up to 1.9 mm/s off, most of all where the measured one is near zero."}, "notes": ["Spin–orbit coupling is left out, which can move the gradients at and beside Au. In our tests it moved some heavy elements' by next to nothing, and Bi's in Bi₂Se₃ by over half.", "The remaining notes are on the crystal's structure and ground state.", "The gap of an oxide of Zn, Cd, In or tetravalent Sn in r²SCAN is often half the real one."], "structure": {"origin_choice": 2, "cell": {"a": 5.85, "c": 11.588}, "sites": [["Zn", "4a", 0, 0.75, 0.125], ["Au", "8d", 0, 0, 0.5], ["O", "16h", 0, 0.0238, 0.221]], "relaxed_in": "r²SCAN", "starting_structure": "a guess, made by putting other elements into another crystal's structure, and relaxing or resizing it with learned potentials"}, "values": {"sites": {"Au": {"isomer_shift_mm_per_s": null, "quadrupole_splitting_mm_per_s": -1.05, "Vzz_1e21_V_per_m2": -9.91, "asymmetry": 0.11, "Vzz_axis": "at 52° to its shortest bond (to O)"}}}, "ground_state": {"method": "r²SCAN", "program": "dft", "energy_above_hull_meV_per_atom": 91, "magnetic_order": "none"}, "notes_on_the_results": {"notes": ["The parameters are for atoms at rest. Velocities are for the γ ray of 77.3 keV. The splitting has the sign of eQVzz, for the ground level's tabulated quadrupole moment Q of +547 mb (Stone, IAEA, INDC(NDS)-0833, 2021).", "At Au the isomer shift comes out as +1.23 mm/s.", "By Löwdin's projections in the DFT code, Au's d orbitals hold 8.98 electrons, and dxy + dx²−y² − (dxz + dyz)/2 − dz² is +0.04, with z along the axis of Vzz. These counts move charge from anions to cations, so they compare only between sites with like neighbours, and to about 0.03 electron. A positive imbalance makes Vzz more positive, but uneven p orbitals, which aren't counted, often outweigh it.", "The isomer shift is against a source in Pt, from the density at the nucleus by a straight line that is fitted to the measured shifts of 12 sites. It misses those by nearly a fifth of their range, so the shift isn't given as a value.", "The remaining notes are on the crystal's structure and ground state.", "The crystal lies 91 meV per atom above another structure of this formula, one from our own calculations in space group C2/m."]}, "run_times": {"this_property": ["r²SCAN single point with electric field gradients (14 atoms, 200 k-points): 16 s on 4 vCPUs (Intel Xeon).", "r²SCAN single point (14 atoms, 200 k-points): 14 s on 4 vCPUs (AMD EPYC).", "Together these used 2.0 vCPU-minutes."]}}